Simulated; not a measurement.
{"formula": "LuPbH", "space_group": "P-6m2", "property": "relaxed structure and formation energy", "method": {"name": "r²SCAN", "program": "our DFT code", "known_error": "On compounds other than oxides and halides in our tests, it missed measured formation enthalpies by 0.06 eV per atom and volumes by 1.6% on average. Its competing phases and elements may have used any of our builds. Put on one zero, their energies agreed within 0.13 meV per atom in nine of ten, but about one magnetic run in fifty ended in another state."}, "notes": ["A learned potential took the relaxation's first steps, and DFT finished it. No distortion of lower symmetry was looked for, except any that an order of spins or orbitals brings, so the crystal may be unstable against one.", "The values with spin–orbit coupling rest on a further run, with no atom moved. All the others leave it out. In our tests on six compounds, our DFT code and VASP differed by 0.01 eV per atom on average in the coupling's effect on the formation energy.", "The hull is built from a list of measured and predicted phases of these elements, in the same method. Most of those were relaxed by a learned potential and then loosely by DFT, which in a few left the potential's cell as it was.", "Without spin–orbit coupling, which lowers free atoms of Tl, Pb, Bi and Po, the cohesive energy is too high.", "The states at the Fermi level are averaged over about 0.1 eV.", "The formation energy leaves out zero-point energy, which matters with so much hydrogen.", "The formation energy is relative to hcp Lu (ferromagnetic in r²SCAN, unlike the real metal; the moments lower that metal by about 25 meV per Lu atom), fcc Pb and H₂ molecules.", "Our list of phases has no other structure of this formula, so none was compared."], "structure": {"cell": {"a": 3.576, "c": 5.066}, "sites": [["Lu", "1a", 0, 0, 0], ["Pb", "1d", "1/3", "2/3", 0.5], ["H", "1e", "2/3", "1/3", 0]], "relaxed_in": "r²SCAN", "before_relaxation": {"source": "a calculated one from the Open Quantum Materials Database", "space_group": "P-6m2", "cell": {"a": 3.589, "c": 5.096}, "sites": [["Lu", "1a", 0, 0, 0], ["Pb", "1d", "1/3", "2/3", 0.5], ["H", "1e", "2/3", "1/3", 0]]}}, "values": {"formation_energy_eV_per_atom": -0.59, "energy_above_hull_meV_per_atom": 0, "cohesive_energy_eV_per_atom": 3.75, "band_gap_eV": 0.0, "states_at_fermi_level_per_eV_per_atom": 0.2, "unenhanced_sommerfeld_coefficient_mJ_per_K2_per_mol_of_atoms": 0.48, "density_g_per_cm3": 11.34, "volume_Å3_per_atom": 18.71, "magnetic_order": "none", "formation_energy_with_spin_orbit_eV_per_atom": -0.607, "band_gap_with_spin_orbit_eV": 0.0, "states_at_fermi_level_with_spin_orbit_per_eV_per_atom": 0.21, "dimensions_of_bonding": 3, "is_polar": false, "nearest_neighbours_Å": {"Lu–H": 2.06, "Lu–Pb": 3.27}, "neighbours": {"Lu": "3 H at 2.06 Å, 6 Pb at 3.27 Å and 6 Lu at 3.58 Å", "Pb": "6 Lu at 3.27 Å and 6 Pb at 3.58 Å", "H": "3 Lu at 2.06 Å [HLu₃ trigonal plane]"}, "lowest_mixture_of_other_formulas": [{"formula": "LuH2", "space_group": "Fm-3m", "share_of_atoms": 0.5, "formation_energy_eV_per_atom": -0.758, "structure_is_from": "the Materials Project"}, {"formula": "LuPb2", "space_group": "Cmcm", "share_of_atoms": 0.5, "formation_energy_eV_per_atom": -0.35, "structure_is_by_analogy": true}], "energy_above_that_mixture_meV_per_atom": -37}, "notes_on_the_results": {"notes": ["Through its 3 H, Lu shares corners with 6 Lu (Lu–H–Lu 120°). That count leaves out Pb.", "The relaxed crystal is itself among the listed phases, one from OQMD.", "No lower state came from starting with parallel spins."]}, "run_times": {"relaxation_and_ground_state": ["The learned potential PET-MAD, first guess at the structure, which DFT may not use (3 atoms): 11 s on 4 vCPUs (AMD EPYC).", "Our DFT code, r²SCAN single point, 4 runs (3 atoms): from 6 s (700 k-points, spin-polarised, light settings) to 10 s (245 k-points, spin-polarised) on 4 vCPUs (Intel Xeon), summing to 33 s.", "Our DFT code, r²SCAN relaxation, 2 runs (3 atoms): 14 s (968 k-points, 4 steps) and 56 s (4,693 k-points, 5 steps) on 4 vCPUs (Intel Xeon).", "Our DFT code, r²SCAN single point with band energies (3 atoms, 968 k-points, bands at 273 k-points): 17 s on 4 vCPUs (Intel Xeon Platinum 8375C).", "Our DFT code, r²SCAN single point with density of states (3 atoms, 3,072 k-points): 32 s on 4 vCPUs (Intel Xeon Platinum 8124M).", "Our DFT code, r²SCAN+SOC single point with density of states (3 atoms, 3,072 k-points): 43 s on 4 vCPUs (Intel Xeon 6975P-C).", "Together these used 14 vCPU-minutes."]}}